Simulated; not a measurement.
{"formula": "CaCrMnP2", "space_group": "I-4m2", "property": "relaxed structure and formation energy", "method": {"name": "r²SCAN", "program": "dft", "known_error": "On magnetic metals in our tests, it missed measured formation enthalpies by 0.08 eV per atom and volumes by 2% on average. Its competing phases and elements may have used any of our builds. Put on one zero, their energies agreed within 0.13 meV per atom in nine of ten, but about one magnetic run in fifty ended in another state."}, "notes": ["A learned potential took the relaxation's first steps, and DFT finished it. No distortion of lower symmetry was looked for, except any that an order of spins or orbitals brings, so the crystal may be unstable against one.", "The hull is built from a list of measured and predicted phases of these elements, in the same method. Most of those were relaxed by a learned potential and then loosely by DFT, which in a few left the potential's cell as it was.", "In our tests the cohesive energies of 22 transition metals missed by 0.4 eV per atom on average, and a compound carries its elements' errors in proportion.", "The states at the Fermi level are averaged over about 0.1 eV.", "Our list of phases has no other structure of this formula, so none was compared.", "r²SCAN puts the magnetic metals Cr, Fe and Co too low in energy beside many of their compounds, so one that has been made can seem unstable, most of all where that element is among its competing phases. In our tests, the formation energies of CoSb, Co₂P, Zr₂Co, HfCo₂, FeGe, FeSi and Cr₃Si lay about 0.1 to 0.2 eV per atom above measured ones, but those of Pt's alloys with Cr or Fe (CrPt₃, FePt, FePt₃ and Fe₃Pt) lay about as far below.", "r²SCAN can give a metal moments that are too large, or that the real one lacks, and can choose the wrong order."], "structure": {"cell": {"a": 3.941, "c": 11.346}, "sites": [["Ca", "2a", 0, 0, 0], ["Cr", "2c", 0, 0.5, 0.25], ["Mn", "2d", 0, 0.5, 0.75], ["P", "4e", 0, 0, 0.3686]], "relaxed_in": "r²SCAN", "before_relaxation": {"source": "a calculated one from the Alexandria database", "space_group": "I-4m2", "cell": {"a": 3.868, "c": 10.329}, "sites": [["Ca", "2a", 0, 0, 0], ["Cr", "2c", 0, 0.5, 0.25], ["Mn", "2d", 0, 0.5, 0.75], ["P", "4e", 0, 0, 0.371]]}}, "values": {"formation_energy_eV_per_atom": -0.853, "energy_above_hull_meV_per_atom": 29, "cohesive_energy_eV_per_atom": 3.97, "band_gap_eV": 0.0, "states_at_fermi_level_per_eV_per_atom": 0.22, "unenhanced_sommerfeld_coefficient_mJ_per_K2_per_mol_of_atoms": 0.51, "density_g_per_cm3": 3.94, "volume_Å3_per_atom": 17.62, "magnetic_order": "antiferromagnetic", "kind_of_order_is_decided_in_this_method": true, "net_moment_μB_per_formula_unit": 0.0, "dimensions_of_bonding": 3, "is_polar": false, "nearest_neighbours_Å": {"Cr–P": 2.39, "Mn–P": 2.39, "Ca–P": 3.16}, "neighbours": {"Ca": "8 P at 3.16 Å [distorted CaP₈ cube]", "Cr": "4 P at 2.39 Å and 4 Mn at 2.79 Å [CrP₄ tetrahedron]", "Mn": "4 P at 2.39 Å and 4 Cr at 2.79 Å [MnP₄ tetrahedron]", "P": "2 Cr at 2.39 Å, 2 Mn at 2.39 Å and 4 Ca at 3.16 Å"}, "shortest_distances_of_other_pairs_Å": {"Ca–Cr": 3.45, "Ca–Mn": 3.45, "Ca–Ca": 3.94, "Cr–Cr": 3.94, "Mn–Mn": 3.94}, "lowest_mixture_of_other_formulas": [{"formula": "CaCr2P2", "space_group": "I4/mmm", "share_of_atoms": 0.5, "formation_energy_eV_per_atom": -0.775, "structure_is_from": "our own calculations"}, {"formula": "CaMn2P2", "space_group": "P-3m1", "share_of_atoms": 0.5, "formation_energy_eV_per_atom": -0.989, "structure_is_from": "the Materials Project"}], "energy_above_that_mixture_meV_per_atom": 29}, "notes_on_the_results": {"notes": ["Through its 8 P, Ca shares faces with 4 Ca, edges with 4 Ca, 4 Cr and 4 Mn, and corners with 8 Cr and 8 Mn. Through its 4 P, Cr shares edges with 4 Ca and 4 Mn, and corners with 8 Ca and 4 Cr (Cr–P–Cr 111°). Through its 4 P, Mn shares edges with 4 Ca and 4 Cr, and corners with 8 Ca and 4 Mn (Mn–P–Mn 111°).", "The formation energy is relative to fcc Ca, antiferromagnetic bcc Cr, antiferromagnetic δ-Mn (lower in r²SCAN than its usual form) and black P (measured enthalpies usually start from red P or else from white P, which lies higher).", "Its electrons could fill whole bands, but these overlap the next by at least 1.56 eV."]}, "run_times": {"relaxation_and_ground_state": ["The learned potential PET-OMat, first guess at the structure, which DFT may not use (5 atoms): 8 s on 4 vCPUs (AMD EPYC).", "r²SCAN single point, 35 runs: from 5 s (5 atoms, 400 k-points, light settings) to 28 s (20 atoms, 98 k-points, spin-polarised, light settings) on 4 vCPUs (Intel Xeon), summing to 6.7 min.", "r²SCAN single point, 3 runs (spin-polarised, light settings): from 9 s (10 atoms, 288 k-points) to 24 s (20 atoms, 128 k-points) on 16 vCPUs (AMD EPYC), summing to 42 s.", "r²SCAN relaxation, 3 runs (5 atoms, 512 k-points, spin-polarised): from 14 s (2 steps) to 43 s (8 steps) on 4 vCPUs (Intel Xeon), summing to 82 s.", "r²SCAN relaxation, 2 runs (spin-polarised, 6 steps): 11 s (5 atoms, 512 k-points) and 48 s (10 atoms, 256 k-points) on 16 vCPUs.", "r²SCAN single point with band energies (10 atoms, 486 k-points, bands at 126 k-points, spin-polarised): 19 s on 16 vCPUs (AMD EPYC).", "Together these used 65 vCPU-minutes."]}}